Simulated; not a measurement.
{"material": "amorphous Zn₅₇Ga₄₃ oxide", "family": "amorphous oxide semiconductors", "design": {"base": "Zn", "second": "Ga", "second_percent": 43, "third": null, "third_percent": 0, "fourth": null, "fourth_percent": 0}, "nominal_atomic_percent": {"Ga": 19.41, "O": 54.85, "Zn": 25.73}, "method": "The learned potential PET-MAD-S 1.6 cooled 6 melts of about 103 atoms (starting temperature 2900 to 3300 K) at 64 to 73 K/ps, with its pressure corrected to DFT's, to 45% of their starting temperature, and then to 300 K in a few ps. r²SCAN+rVV10 then relaxed each glass's atoms and volume at 0 K. Springs kept the hot anions from pairing. So fast a quench leaves more disorder than a real glass has, and the composition may really crystallise or unmix. VASP then calculated the cells in r²SCAN+rVV10 at one k-point, without spin. A cell counts as relaxed if no force is over 0.15 eV/Å. A learned potential proposes how the ions follow a strain or a field, and directions in which it slides are pinned. That can leave one cell's modulus a fifth too high. The moduli are Voigt's averages, an upper bound. Neighbours are counted within 1.32 times the cation's usual distance to its three nearest anions, and their means are over the cations. The mean bond length averages each kind of bond's median. The formation energy is from the elements' crystals and molecules, whose runs had their own cutoff and k-meshes, with no correction. The electrons' responses are plain r²SCAN's. ε∞ is from our DFT code, by perturbation theory on a 3×3×3 mesh, with the cells as VASP had relaxed them. The ions' part of κ is VASP's, with Born charges from a finite field at one k-point. The spectrum is VASP's, of independent electrons on a 3×3×3 mesh, with the empty bands raised by HSE06's shift. Tauc's line is fitted where α is 30,000 to 200,000 per cm, and no gap is given where it ends well below the cells' lowest transitions. The index is at 633 nm, from our DFT code's ε∞, with that spectrum's dispersion.", "check_against_measurements": {"summary": "Against measurements on dense films and bulk glasses of oxides and oxynitrides, this method's mean error, and its root-mean-square error in a change, were: density 1% low and 5% (45 cases); Young's modulus 18% low and 21% (29 cases); index 1% high and 3% (34 cases); dielectric constant κ 3% low and 37% (76 cases); Tauc gap 13% low and 23% (31 cases, and 1 with no value). Over amorphous materials of all sorts, they were 1% high and 2% for 50 bond lengths, and 1% high and 13% for 53 coordination numbers. No formation energy or thermal conductivity was compared. Those cases had ε∞ from VASP's finite field at one k-point, so the index and κ with our DFT code's ε∞ haven't been compared with measurements.", "properties": {"density": {"bar": "met", "least_change_taken_as_resolved": "12%"}, "Young's modulus": {"bar": "missed, with an error in a change of 21% (23% among films), against a bar of 11% and 64% for predicting no change", "least_change_taken_as_resolved": "26%"}, "refractive index": {"bar": "missed, with an error in a change of 4.1% among films, against a bar of 3.5% and 19% for predicting no change", "least_change_taken_as_resolved": "7%"}, "dielectric constant κ": {"bar": "missed, with an error in a change of 37% (45% among films), against a bar of 15% and 90% for predicting no change", "least_change_taken_as_resolved": "57%"}, "mean bond length": {"bar": "missed, with an error in a change of 2.7% among films, against a bar of 2% and 22% for predicting no change", "least_change_taken_as_resolved": "4%"}, "mean coordination number": {"bar": "missed, with an error in a change of 13% (15% among films), against a bar of 10% and 69% for predicting no change", "least_change_taken_as_resolved": "17%"}}}, "density_g_per_cm3": {"mean": 5.309, "standard_error": 0.054, "cells": 6}, "youngs_modulus_gpa": {"mean": 94.903, "standard_error": 4.374, "cells": 6}, "refractive_index": {"mean": 1.993, "standard_error": 0.011, "cells": 4}, "static_dielectric_constant": {"mean": 11.938, "standard_error": 0.356, "cells": 4}, "mean_coordination": {"mean": 4.299, "standard_error": 0.032, "cells": 6}, "mean_bond_length_angstrom": {"mean": 1.935, "standard_error": 0.003, "cells": 6}, "formation_energy_ev_per_atom": {"mean": -1.773, "standard_error": 0.007, "cells": 6}, "reuss_lower_bound_on_youngs_modulus_gpa": 88.69, "neighbours": {"Ga": {"O": {"number": 4.383, "median_distance_angstrom": 1.874}}, "O": {"Ga": {"number": 1.556, "median_distance_angstrom": 1.874}, "Zn": {"number": 1.979, "median_distance_angstrom": 1.983}}, "Zn": {"O": {"number": 4.234, "median_distance_angstrom": 1.983}}}, "notes_on_the_results": {"remarks": ["HSE06's highest filled and lowest empty levels at Γ, which may be a defect's, lie 2.94, 2.76, 2.66, 2.82 eV apart in the cells. It puts the six levels on each side of the gap 1.30 eV further apart, on average, than r²SCAN does.", "No Tauc gap is given, since the fitted line ends below the cells' lowest transitions.", "The cells' own indices are 1.980, 2.018, 1.969, 2.004, and those cells' mean density is 5.311 g/cm³."]}, "run_times": ["r²SCAN response to a field in our DFT code, 4 runs (102 to 104 atoms): 26 to 31 s each on one H100."]}